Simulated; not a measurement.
{"formula": "TiRhGa", "space_group": "P6_3/mmc", "property": "orbital make-up of the electronic states", "method": {"name": "r²SCAN, with Löwdin's projections of the states", "program": "our DFT code", "known_error": "In our tests on 61 crystals, our DFT code and VASP agreed within 0.05 eV on a centre and 1 point on a share nine times in ten, but another choice of orbitals often changes a share by 10 to 60% of itself, and typically moves a centre by 0.1 eV, or by 0.3 for an early metal's d and 0.7 for a metal's p."}, "notes": ["Our DFT code projects the states on free atoms' orbitals, made orthogonal by Löwdin's method, and our own script averages over energy, so counts and shares are approximate.", "A shell's centre is the mean energy of the middle 80% of its filled states, over all its element's atoms, and its marks are the means around their 10% and 90% points. Its count includes its share of the bonds, so a formally empty shell has one too.", "Energies are from the Fermi level, and states are counted down to −12 eV, or −17 for Ti 3d, Ga 4s and Ga 4p. A shell may have gaps between its marks, so its centre is a mean and needn't be a level. Weight in a distant band can pull a mark far out, and the centre too.", "Densities of states are of both spins, and are converged to about 5%, except beside narrow peaks and in dips. Those at the Fermi level are averaged over about 0.1 eV, so beside a steep edge they take in its tail.", "The rest of the states lies in shells that aren't named, such as most elements' outer s, or in no orbital, as between the atoms. Most metals' empty p shells aren't projected on, so their neighbours' counts and shares take in part of that weight."], "caution": "The crystal's structure or ground state is in some doubt; see the notes after the results.", "structure": {"cell": {"a": 4.371, "c": 5.271}, "sites": [["Ti", "2a", 0, 0, 0], ["Rh", "2c", "1/3", "2/3", 0.25], ["Ga", "2d", "1/3", "2/3", 0.75]], "relaxed_in": "r²SCAN", "starting_structure": "a calculated one from the Open Quantum Materials Database"}, "values": {"filled_shells": {"Ti 3d": {"electrons_per_atom": 2.8, "centre_eV": -1.9, "lower_mark_eV": -4.9, "upper_mark_eV": -0.4}, "Rh 4d": {"electrons_per_atom": 8.4, "centre_eV": -2.91, "lower_mark_eV": -4.6, "upper_mark_eV": -1.2}, "Ga 4s": {"electrons_per_atom": 1.1, "centre_eV": -7.42, "lower_mark_eV": -8.8, "upper_mark_eV": -3.7}, "Ga 4p": {"electrons_per_atom": 2.4, "centre_eV": -3.29, "lower_mark_eV": -5.9, "upper_mark_eV": -0.7}}, "states_at_the_fermi_level_per_eV_per_atom": 0.34, "mean_states_per_eV_per_atom_in_ranges_from_the_fermi_level": {"−1.5 to 0 eV": 0.74, "−0.3 to 0 eV": 0.43, "0 to 0.3 eV": 0.49, "0 to 1.5 eV": 0.75}, "shares_at_the_fermi_level_percent": {"Ti 3d": 53, "Rh 4d": 28, "Ga 4p": 14, "Ga 4s": 1, "the rest": 4}, "states_at_the_fermi_level_per_eV_per_atom_of_its_element": {"Ti 3d": 0.55, "Rh 4d": 0.29, "Ga 4s": 0.01, "Ga 4p": 0.14}}, "ground_state": {"method": "r²SCAN", "program": "our DFT code", "energy_above_hull_meV_per_atom": 19, "magnetic_order": "antiferromagnetic"}, "notes_on_the_results": {"notes": ["Within 1.5 eV of the Fermi level the density of states, per eV and atom and averaged over about 0.1 eV, is highest (1.31) at +1.40 eV. Within 1.5 eV of the Fermi level it is lowest (0.34) at the Fermi level.", "The remaining notes are on the crystal's structure and ground state.", "Another structure of this formula, one built by analogy with a form of HfRhGa, in space group P-62m, lies 16 meV per atom below the crystal.", "Only some starts reach its moments, and DFT often gives such a metal moments that the real one lacks, so this one's may not be real.", "In its magnetic order, a distortion shifts atoms by up to 0.02 Å, which is averaged out in the structure that is given."]}, "run_times": {"this_property": ["Our DFT code, r²SCAN single point with density of states (12 atoms, 9×9×9 k-mesh, 17×17×17 k-mesh for the density of states, spin-polarised): 4.1 min on 16 vCPUs (AMD EPYC)."]}}